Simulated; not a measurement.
{"formula": "ZrRh4Zn2Ge", "space_group": "P4/mmm", "property": "electric field gradients and quadrupole couplings", "method": {"name": "r²SCAN", "program": "dft", "known_error": "In our tests on 74 crystals, 83 quadrupole couplings of various elements lay typically 10% from the measured ones, and within 25% four times in five, though small ones can be far off."}, "notes": ["The gradients are for atoms at rest. Vzz is the tensor's principal value of largest size. A coupling is the size of eQVzz/h, for the isotope's tabulated quadrupole moment Q (Stone, IAEA, INDC(NDS)-0833, 2021). A site's number counts its element's sites in the structure's order."], "caution": "Some of these results are doubtful; see the notes after them.", "structure": {"cell": {"a": 4.214, "c": 6.46}, "sites": [["Zr", "1a", 0, 0, 0], ["Rh", "4i", 0, 0.5, 0.2684], ["Zn", "1b", 0, 0, 0.5], ["Zn", "1c", 0.5, 0.5, 0], ["Ge", "1d", 0.5, 0.5, 0.5]], "relaxed_in": "r²SCAN", "starting_structure": "a calculated one from the Open Quantum Materials Database"}, "values": {"sites": {"Zr": {"Vzz_1e21_V_per_m2": 1.48, "asymmetry": 0.0, "isotope": "91Zr", "quadrupole_coupling_size_MHz": 6.28, "highest_NQR_line_MHz": 1.88}, "Rh": {"Vzz_1e21_V_per_m2": -2.45, "asymmetry": 0.39}, "Zn1": {"Vzz_1e21_V_per_m2": -2.52, "asymmetry": 0.0, "Vzz_axis": "along c", "isotope": "67Zn", "quadrupole_coupling_size_MHz": 7.45, "highest_NQR_line_MHz": 2.23}, "Zn2": {"Vzz_1e21_V_per_m2": 1.9, "asymmetry": 0.0, "Vzz_axis": "along c", "isotope": "67Zn", "quadrupole_coupling_size_MHz": 5.6, "highest_NQR_line_MHz": 1.68}, "Ge": {"Vzz_1e21_V_per_m2": -1.02, "asymmetry": 0.0, "isotope": "73Ge", "quadrupole_coupling_size_MHz": 4.82, "highest_NQR_line_MHz": 0.803}}}, "ground_state": {"method": "r²SCAN", "program": "dft", "energy_above_hull_meV_per_atom": 0, "magnetic_order": "none"}, "notes_on_the_results": {"notes": ["At Zr, Rh and Ge, a coarser mesh of k-points may change the gradient by up to a quarter, or by 0.04 × 10²¹ V/m² where it is small."]}, "run_times": {"this_property": ["r²SCAN single point with electric field gradients (8 atoms, 3,528 k-points): 15 s on 16 vCPUs (AMD EPYC).", "r²SCAN single point with electric field gradients (8 atoms, 1,620 k-points): 28 s on 4 vCPUs (AMD EPYC).", "Together these used 5.9 vCPU-minutes."]}}